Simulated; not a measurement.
{"formula": "GdWB4", "space_group": "Pbam", "property": "magnetic ground state among collinear orders", "method": {"name": "r²SCAN", "program": "dft", "known_error": "On compounds whose moments are Gd's in our tests, it told rightly whether a magnet has a net moment or is an antiferromagnet in 74 of 88, and gave a net moment to 14 of the 68 antiferromagnets. Its competing phases and elements may have used one too. Put on one zero, their energies agreed within 0.13 meV per atom in nine of ten, but about one magnetic run in fifty ended in another state."}, "notes": ["The moments are spins alone, and a site's is that within a sphere whose radius is about 0.4 of its atom's shortest bond.", "The values with spin–orbit coupling rest on a further run, with no atom moved and the spins started along c. All the others leave it out.", "In an intermetallic compound, boride, carbide or silicide of a transition metal, the gap in r²SCAN can be too wide as well as too narrow."], "caution": "Some of these results are doubtful; see the notes after them.", "values": {"magnetic_order": "ferromagnetic", "kind_of_order_is_decided_in_this_method": false, "net_moment_μB_per_formula_unit": 7.0, "magnetisation_T": 1.27, "site_moments_μB": {"Gd": 6.96}, "with_spin_orbit": {"sizes_of_spin_moments_μB": {"Gd": 6.93}, "net_spin_moment_μB_per_formula_unit": 6.97}, "without_it_on_the_same_k_points": {"sizes_of_spin_moments_μB": {"Gd": 6.96}, "net_spin_moment_μB_per_formula_unit": 7.0}, "list_of_orders": [{"order": "parallel spins", "energy_meV_per_magnetic_atom": 0}, {"order": "spins opposed in all of the Gd–Gd pairs at 3.64 Å and none at 3.83 Å", "energy_meV_per_magnetic_atom": 0.0}, {"order": "spins opposed in all of the Gd–Gd pairs at 3.64 Å and all at 3.83 Å", "energy_meV_per_magnetic_atom": 0.2}, {"order": "spins opposed in none of the Gd–Gd pairs at 3.64 Å and 2/3 at 3.83 Å", "energy_meV_per_magnetic_atom": 0.3}]}, "structure": {"cell": {"a": 6.051, "b": 11.701, "c": 3.639}, "sites": [["Gd", "4g", 0.1267, 0.1497, 0], ["W", "4g", 0.1291, 0.4163, 0], ["B", "4h", 0.0244, 0.6923, 0.5], ["B", "4h", 0.1133, 0.5469, 0.5], ["B", "4h", 0.135, 0.9679, 0.5], ["B", "4h", 0.2153, 0.8143, 0.5]], "relaxed_in": "r²SCAN", "starting_structure": "a calculated one from the Open Quantum Materials Database"}, "ground_state": {"method": "r²SCAN", "program": "dft", "energy_above_hull_meV_per_atom": 0}, "notes_on_the_results": {"notes": ["By their coarse meshes of k-points, the list's energies can be several meV off.", "The lowest orders that were compared lie within 1 meV per magnetic atom of each other, so in this method the crystal would order only below about 10 K, if at all, unless other pairs of spins couple more strongly.", "The magnetic order is undecided, since the lowest states are too close to rank with confidence. One of them has opposed spins and no net moment, and the values are for another.", "This is the lowest state found from 13 collinear starts. The list's distances and energies, per Gd, are from rougher runs with fewer k-points, on the structure relaxed from parallel spins. With the two compared states relaxed and with the full k-points, the best other state lies within 0.1 meV per Gd of it. The gap depends on the order: in r²SCAN and on the same k-points, another state, with opposed spins and no net moment, has a gap that is 0.17 eV wider. The list leaves out further states, from +0.5 up."]}}